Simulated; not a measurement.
{"formula": "SrSbO2Te", "space_group": "Cmcm", "property": "effective masses", "method": {"name": "r²SCAN without spin–orbit coupling or phonons, as the bare bands' conductivity masses, averaged over each edge's carriers at 300 K", "program": "The DFT code and BoltzTraP2 26.3.1", "known_error": "We have no test on magnets, whose masses depend strongly on the functional."}, "notes": ["A carrier's mass is the harmonic mean over directions.", "The distance to the next band is the least at one k-point, among the states within 0.1 eV of the edge.", "The moments are held in their order, which a real crystal may have lost at 300 K. Another order, even of nearly the same energy, can halve or double a heavy mass.", "The remaining notes are on the crystal's structure and ground state.", "Where the moments lie on non-metals, the gap in r²SCAN can be far narrower than a hybrid functional's.", "With spin–orbit coupling a gap in r²SCAN is usually too narrow, so it needn't be nearer the real one than the gap without.", "r²SCAN can choose the wrong magnetic order, or give one to a crystal that really has none."], "caution": "Some of these results are doubtful; see the notes after them.", "structure": {"cell": {"a": 5.575, "b": 15.137, "c": 5.409}, "sites": [["Sr", "4c", 0, 0.0962, 0.25], ["Sb", "4c", 0, 0.4367, 0.25], ["O", "8e", 0.2727, 0, 0], ["Te", "4c", 0, 0.7508, 0.25]], "relaxed_in": "r²SCAN", "starting_structure": "a calculated one from the Alexandria database"}, "values": {"electron_mass_mₑ": 0.35, "electron_masses_by_direction_mₑ": {"along a": 0.19, "along c": 0.31, "along b": 6.9}, "electron_density_of_states_mass_mₑ": 2.9, "effective_density_of_conduction_states_at_300_K_per_cm3": 1.3e+20, "distance_to_the_next_conduction_band_of_its_spin_eV": 0.0, "hole_mass_mₑ": 0.3, "hole_masses_by_direction_mₑ": {"along a": 0.2, "along c": 0.21, "along b": 6.8}, "hole_density_of_states_mass_mₑ": 2.8, "effective_density_of_valence_states_at_300_K_per_cm3": 1.2e+20, "distance_to_the_next_valence_band_of_its_spin_eV": 0.0}, "ground_state": {"method": "r²SCAN", "program": "dft", "energy_above_hull_meV_per_atom": 86, "magnetic_order": "antiferromagnetic"}, "notes_on_the_results": {"notes": ["Spin–orbit coupling, which is left out, takes much of r²SCAN's gap, so the real masses may be far from these, and even several times lighter.", "Two bands of one spin meet at the conduction bottom, to within 5 meV.", "The gap of these bands, 0.17 eV, is well under HSE06's, 0.45, so a light band's mass is probably too light.", "The magnetic cell is twice as large as the crystal's primitive cell. That folds the bands, so the next band can be the same one, brought from another wavevector.", "The interpolation failed our checks on a uniform k-mesh of 108 points, so these masses are from one of 384, with any finer points near the band edges.", "The remaining notes are on the crystal's structure and ground state.", "In its magnetic order, a distortion strains the crystal by up to 0.2% and shifts atoms by up to 0.08 Å, which is averaged out in the structure that is given.", "The moments vanish in a run with spin–orbit coupling, so the magnetic order that is given may exist only without it."]}, "run_times": {"this_property": ["r²SCAN single point with band energies, 17 runs (20 atoms, 240 k-points, spin-polarised): from 35 s (bands at 1 k-point) to 2.0 min (bands at 384 k-points) on 16 vCPUs, summing to 24 min.", "BoltzTraP2, band interpolation and Boltzmann transport (20 atoms, 10 bands, 782 irreducible k-points): 26 s on 4 vCPUs (AMD EPYC).", "BoltzTraP2, band interpolation and Boltzmann transport (20 atoms, 10 bands, 2,357 irreducible k-points): 2.0 min on 32 vCPUs (AMD EPYC).", "Together these used 7.6 vCPU-hours."]}}